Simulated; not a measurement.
{"material": "amorphous SiO₂/largely crystalline HfO₂ with an oxide layer of 50% Hg and 50% Ta", "family": "dipole layers between amorphous silica and largely crystalline hafnia", "design": {"dopant": "Hg", "codopant": "Ta", "share": 50}, "added_cations_1e14_per_cm2": {"Hg": 3.63, "Ta": 3.63}, "method": "Learned potentials made this structure. NEP89 quenched the two films, and PET-MAD relaxed them, and then, with every mass set to 25 u, melted the middle of the stack at 5000 K, held it at 3200 K for 4.5 ps, cooled it to 1400 K in 9 ps and then to 100 K, and relaxed it. r²SCAN at 500 eV (PAW, Γ point, dipole correction) then relaxed it for up to 12 steps, towards 0.12 eV/Å. Atoms tagged 0 stayed where the potentials put them, and those tagged 2 moved as one body. The undoped stacks' and crystalline oxides' values were calculated beforehand in the DFT code, with the same PAW files. A threshold shift is the vacuum step of a blank, which is the same stack with a layer of HfO₂, less this stack's.", "check_against_measurements": "This method missed its check: for six elements, differences between mean shifts were 0.32 V off, where 0.25 was allowed and predicting no change gives 0.44. That supports a large change's direction, and not its size. The other quantities are unchecked. No measured shift was compared for Hg.", "limits": "There is no silicon channel, gate metal or fixed charge, and the layer was put at the interface by hand. The potentials have no explicit long-range electrostatics. PET-MAD's energies favour large dipoles more than r²SCAN's do, so it probably exaggerates differences between layers. The slab's free faces can set its gap. The melt's height is fixed by an assumed volume for each oxide, which the added thickness mostly repeats.", "note": "This is one small glass. Its step scatters from glass to glass by 0.6 to 1.2 V, depending on the layer, so only the mean of many is a prediction. A state's shares are as the DFT code divides it among the atoms, and another division would give other shares.", "zero_of_the_shifts": "The blank only adds HfO₂ to HfO₂, which should shift nothing, yet its vacuum step lies 0.26 ± 0.05 V from that of the stack with no layer, for an unknown cause. So the zero of these shifts is unsure by about that much, and those from the blank were mostly more negative than the measured ones.", "left_out_of_the_mean_because": "the gap was under 0.2 eV", "r2SCAN": {"vacuum_step_hafnia_less_silica_eV": -0.136, "slab_gap_eV": 0.113, "highest_filled_state_shares": {"O": 0.95, "Si": 0.0, "Hf": 0.05, "Ta": 0.0, "Hg": 0.0}, "lowest_empty_state_shares": {"O": 0.96, "Si": 0.0, "Hf": 0.04, "Ta": 0.0, "Hg": 0.0}, "threshold_shift_V": -1.384, "largest_force_left_eV_per_angstrom": 0.776, "dopants": {"Hg": {"effective_coordination_number": 2.07, "oxygen_bond_angstrom": 2.189, "share_of_its_oxygens_on_Si": 0.4, "share_of_its_oxygens_on_Hf": 0.4}, "Ta": {"effective_coordination_number": 5.48, "oxygen_bond_angstrom": 1.975, "share_of_its_oxygens_on_Si": 0.11, "share_of_its_oxygens_on_Hf": 0.74}}, "Si_O_Si_bridges": 45, "oxygens_on_one_Si": 6, "O_O_bonds": 0}, "structure_from_the_learned_potentials": {"cell_angstrom": [10.5, 10.5, 30.0], "elements": "O Si O Si O O O Si O O Si Si O O Si Si O Si O Si O O O O O O Si O O Si Si O Si O O O O O O O O O Si O Si Si Si Si O O O O O O O O Si Si O O O O Si Si O O Si O O O O Si O O Hf O Hf O O O O O O O Hf Hf O Hf O O O O O O O O O O O Hf O Hf O O O Hf Hf O Hf O Hf O O O O Hf O O O O O Hf Hf Hf O Hf O Hf O O O O O Hf Hf O Hf Hf Hf O Hf O Hf O O O Ta O O O Ta Hg O Ta O O Ta Hg O O O O Hg Hg O O", "tags": "1001101011100111000101100011100111001000000110010111100010001011001111101211211111111112221221112222222121112221222121212221111122212112222111221111111111111111111111", "positions_angstrom": [[6.263, 1.653, 12.594], [8.084, 5.656, 6.903], [2.458, 1.23, 8.099], [8.428, 1.101, 14.823], [4.164, 6.23, 10.24], [4.621, 7.228, 5.808], [2.334, 3.019, 10.224], [8.967, 0.831, 7.487], [4.028, 7.426, 12.576], [5.861, 8.345, 10.975], [2.898, 3.481, 11.712], [7.81, 8.662, 7.104], [7.625, 8.585, 8.737], [8.181, 6.185, 10.957], [3.196, 6.498, 11.522], [6.671, 9.297, 9.952], [8.011, 5.58, 8.531], [2.859, 3.557, 6.07], [8.404, 7.239, 6.576], [8.072, 7.364, 13.775], [5.014, 1.647, 7.546], [8.8, 8.396, 12.749], [6.956, 4.057, 11.843], [6.356, 9.006, 6.472], [0.539, 3.223, 8.267], [4.599, 8.04, 8.271], [5.996, 2.818, 11.498], [8.481, 7.764, 15.293], [6.458, 7.552, 13.515], [5.016, 5.669, 6.222], [3.93, 6.607, 8.697], [7.603, 10.165, 10.99], [1.246, 7.388, 9.527], [2.691, 5.068, 12.053], [9.648, 1.973, 6.538], [4.716, 5.544, 7.8], [8.693, 0.342, 13.418], [10.43, 6.488, 9.255], [6.643, 5.344, 6.138], [5.637, 10.237, 9.061], [2.336, 6.854, 8.455], [2.965, 3.714, 7.681], [6.07, 1.26, 8.692], [4.488, 3.294, 11.695], [5.402, 8.308, 12.559], [10.417, 3.417, 6.749], [4.815, 8.59, 6.742], [8.793, 9.884, 12.125], [9.85, 0.458, 8.782], [9.272, 8.312, 10.157], [6.754, 0.868, 15.037], [10.148, 10.323, 11.329], [1.863, 7.264, 11.023], [3.967, 4.629, 5.475], [7.546, 1.38, 8.045], [0.984, 8.976, 9.347], [5.591, 0.79, 13.781], [3.644, 0.997, 6.957], [3.87, 9.921, 6.527], [9.304, 4.615, 6.518], [2.284, 2.687, 12.983], [1.226, 3.705, 5.766], [8.867, 6.701, 9.617], [8.309, 4.959, 12.025], [8.76, 9.914, 6.699], [3.258, 1.998, 5.71], [10.136, 9.692, 9.821], [5.283, 9.807, 13.176], [6.097, 2.225, 9.989], [8.339, 5.791, 13.448], [1.188, 1.813, 15.501], [2.073, 2.758, 8.634], [10.052, 7.562, 18.944], [3.126, 9.023, 22.703], [8.189, 3.73, 19.098], [8.189, 5.186, 20.595], [1.374, 7.909, 22.989], [1.358, 7.739, 20.814], [8.304, 10.363, 20.731], [7.0, 10.135, 18.471], [5.032, 10.239, 21.082], [6.448, 4.719, 18.744], [2.949, 2.333, 19.423], [3.048, 4.556, 15.34], [3.373, 0.553, 20.419], [3.242, 6.344, 20.198], [10.04, 9.99, 18.902], [10.124, 10.496, 24.092], [8.373, 4.094, 24.518], [4.872, 4.093, 24.525], [3.056, 9.35, 19.098], [8.376, 1.288, 24.467], [1.376, 9.348, 24.515], [4.858, 7.488, 20.925], [3.099, 4.748, 18.493], [8.811, 3.573, 17.09], [10.123, 9.024, 22.702], [8.372, 9.346, 24.518], [4.873, 6.536, 24.468], [3.125, 5.243, 24.094], [10.121, 1.246, 22.507], [3.126, 10.493, 24.094], [1.371, 6.538, 24.46], [4.758, 0.848, 18.912], [1.37, 1.289, 24.464], [10.062, 1.017, 20.407], [10.055, 6.151, 20.426], [4.438, 2.474, 16.918], [6.624, 10.494, 24.094], [3.126, 3.774, 22.703], [8.372, 2.658, 22.992], [5.122, 2.431, 20.858], [6.62, 3.775, 22.704], [3.126, 1.247, 22.512], [4.874, 9.344, 24.521], [1.391, 3.62, 19.302], [6.618, 6.497, 22.512], [7.298, 7.27, 18.673], [6.621, 9.025, 22.702], [0.941, 2.499, 20.923], [10.123, 6.496, 22.507], [8.372, 7.909, 22.991], [6.622, 5.243, 24.096], [8.364, 8.873, 19.308], [10.066, 4.625, 19.11], [5.781, 0.76, 17.292], [0.514, 6.118, 16.246], [3.016, 2.557, 15.448], [1.376, 4.096, 24.517], [3.125, 6.497, 22.51], [4.877, 1.287, 24.47], [9.125, 0.668, 16.232], [8.375, 6.535, 24.462], [4.769, 3.328, 19.049], [6.418, 6.253, 20.273], [10.125, 3.772, 22.702], [4.874, 7.907, 22.993], [1.375, 2.658, 22.99], [10.125, 5.244, 24.091], [8.415, 2.413, 20.698], [6.5, 0.865, 20.367], [9.092, 2.577, 14.712], [4.873, 2.656, 22.994], [6.622, 1.249, 22.51], [9.607, 4.104, 11.744], [1.476, 9.112, 17.189], [1.107, 8.855, 19.189], [3.186, 7.072, 16.065], [4.705, 4.981, 20.432], [1.508, 5.209, 20.584], [3.617, 8.325, 17.475], [0.174, 2.96, 13.149], [6.714, 2.242, 18.619], [2.103, 5.616, 16.838], [2.107, 7.022, 18.441], [4.661, 7.176, 18.429], [10.177, 2.398, 16.686], [6.87, 6.462, 16.796], [10.389, 2.009, 18.556], [1.252, 3.696, 17.116], [8.356, 7.674, 20.93], [4.281, 1.422, 14.406], [10.318, 8.406, 16.129], [5.081, 5.443, 15.316], [4.721, 9.639, 16.676], [1.346, 10.382, 20.502]]}, "structure_after_r2SCAN": {"cell_angstrom": [10.5, 10.5, 30.0], "elements": "O Si O Si O O O Si O O Si Si O O Si Si O Si O Si O O O O O O Si O O Si Si O Si O O O O O O O O O Si O Si Si Si Si O O O O O O O O Si Si O O O O Si Si O O Si O O O O Si O O Hf O Hf O O O O O O O Hf Hf O Hf O O O O O O O O O O O Hf O Hf O O O Hf Hf O Hf O Hf O O O O Hf O O O O O Hf Hf Hf O Hf O Hf O O O O O Hf Hf O Hf Hf Hf O Hf O Hf O O O Ta O O O Ta Hg O Ta O O Ta Hg O O O O Hg Hg O O", "tags": "1001101011100111000101100011100111001000000110010111100010001011001111101211211111111112221221112222222121112221222121212221111122212112222111221111111111111111111111", "positions_angstrom": [[5.941, 1.531, 12.555], [8.084, 5.656, 6.903], [2.458, 1.23, 8.099], [8.022, 0.812, 14.677], [4.058, 6.099, 10.216], [4.621, 7.228, 5.808], [2.345, 2.95, 10.216], [8.967, 0.831, 7.487], [3.964, 7.202, 12.55], [5.687, 8.191, 10.772], [2.879, 3.412, 11.698], [7.81, 8.662, 7.104], [7.625, 8.585, 8.737], [8.22, 6.056, 10.945], [3.076, 6.359, 11.488], [6.583, 9.208, 9.901], [8.011, 5.58, 8.531], [2.859, 3.557, 6.07], [8.404, 7.239, 6.576], [8.001, 7.167, 13.624], [5.014, 1.647, 7.546], [8.922, 8.148, 12.707], [7.046, 3.834, 11.843], [6.356, 9.006, 6.472], [0.539, 3.223, 8.267], [4.599, 8.04, 8.271], [5.913, 2.758, 11.501], [8.082, 7.65, 15.161], [6.458, 7.369, 13.164], [5.016, 5.669, 6.222], [3.93, 6.607, 8.697], [7.486, 9.951, 11.025], [1.241, 7.387, 9.514], [2.488, 4.965, 12.024], [9.648, 1.973, 6.538], [4.716, 5.544, 7.8], [8.404, 0.008, 13.362], [10.43, 6.488, 9.255], [6.643, 5.344, 6.138], [5.637, 10.237, 9.061], [2.336, 6.854, 8.455], [2.965, 3.714, 7.681], [6.07, 1.26, 8.692], [4.495, 3.483, 11.675], [5.301, 8.107, 12.362], [10.417, 3.417, 6.749], [4.815, 8.59, 6.742], [8.731, 9.623, 12.064], [9.85, 0.458, 8.782], [9.256, 8.282, 10.158], [6.379, 0.52, 14.913], [10.052, 10.272, 11.339], [1.814, 7.242, 11.018], [3.967, 4.629, 5.475], [7.546, 1.38, 8.045], [0.984, 8.976, 9.347], [5.277, 0.533, 13.629], [3.644, 0.997, 6.957], [3.87, 9.921, 6.527], [9.304, 4.615, 6.518], [2.363, 2.522, 12.929], [1.226, 3.705, 5.766], [8.874, 6.65, 9.623], [8.34, 4.802, 11.978], [8.76, 9.914, 6.699], [3.258, 1.998, 5.71], [10.125, 9.681, 9.816], [5.079, 9.587, 12.96], [6.024, 2.19, 9.997], [8.339, 5.596, 13.407], [0.579, 1.74, 14.957], [2.073, 2.758, 8.634], [9.368, 7.352, 18.542], [2.394, 8.785, 22.303], [7.485, 3.553, 18.721], [7.469, 5.0, 20.173], [0.642, 7.671, 22.588], [0.628, 7.493, 20.43], [7.641, 10.135, 20.35], [6.421, 10.069, 18.057], [4.479, 9.874, 20.325], [5.727, 4.545, 18.356], [2.259, 1.994, 18.948], [2.522, 4.293, 15.1], [2.622, 0.355, 20.071], [2.524, 6.107, 19.848], [9.394, 9.776, 18.518], [9.393, 10.258, 23.691], [7.641, 3.856, 24.117], [4.14, 3.855, 24.125], [2.41, 9.024, 18.878], [7.644, 1.05, 24.066], [0.644, 9.11, 24.115], [4.143, 7.304, 20.56], [2.419, 4.496, 18.186], [8.097, 3.44, 16.751], [9.392, 8.785, 22.302], [7.641, 9.107, 24.117], [4.142, 6.298, 24.068], [2.394, 5.005, 23.693], [9.389, 1.008, 22.106], [2.394, 10.254, 23.694], [0.639, 6.299, 24.06], [4.1, 0.437, 18.629], [0.638, 1.051, 24.064], [9.389, 0.785, 20.01], [9.366, 5.947, 20.04], [3.778, 2.184, 16.685], [5.892, 10.256, 23.693], [2.395, 3.536, 22.302], [7.641, 2.42, 22.591], [4.344, 2.135, 20.465], [5.888, 3.536, 22.304], [2.394, 1.008, 22.111], [4.143, 9.106, 24.12], [0.702, 3.396, 18.952], [5.887, 6.259, 22.111], [6.579, 7.134, 18.234], [5.89, 8.787, 22.301], [0.298, 2.239, 20.536], [9.392, 6.258, 22.107], [7.641, 7.671, 22.591], [5.891, 5.004, 23.695], [7.694, 8.671, 18.89], [9.385, 4.396, 18.775], [5.116, 0.542, 16.855], [-0.03, 5.868, 15.76], [2.495, 2.322, 14.998], [0.645, 3.857, 24.117], [2.394, 6.259, 22.11], [4.146, 1.049, 24.07], [8.773, 0.474, 16.06], [7.644, 6.296, 24.061], [4.075, 3.196, 18.713], [5.718, 6.088, 19.844], [9.393, 3.534, 22.302], [4.142, 7.668, 22.592], [0.644, 2.42, 22.59], [9.393, 5.005, 23.69], [7.67, 2.178, 20.292], [5.962, 0.763, 19.942], [8.461, 2.352, 14.514], [4.141, 2.418, 22.594], [5.891, 1.01, 22.11], [9.672, 3.976, 11.672], [1.018, 8.984, 16.886], [0.443, 8.623, 18.827], [2.606, 6.872, 15.746], [4.031, 4.783, 20.133], [0.807, 4.976, 20.223], [3.0, 8.084, 17.192], [-0.08, 2.725, 13.072], [5.951, 2.073, 18.262], [1.512, 5.413, 16.469], [1.404, 6.775, 18.065], [3.961, 6.859, 18.164], [9.531, 2.351, 16.347], [6.291, 6.279, 16.35], [9.667, 1.857, 18.221], [0.593, 3.488, 16.781], [7.619, 7.469, 20.506], [3.979, 1.012, 14.4], [9.908, 8.276, 15.845], [4.569, 5.184, 14.841], [4.157, 9.348, 16.413], [0.663, 10.155, 20.134]]}, "run_times": ["melt and quench of 2 cells with the learned potential PET-MAD, 64 runs (166 atoms): 2,967 to 5,848 s each on 4 vCPUs (AMD EPYC, Intel Xeon).", "r²SCAN relaxation, 120 runs (166 atoms): 178 to 1,209 s each on 16 vCPUs (AMD EPYC, Intel Xeon).", "HSE06 single point, 3 runs (166 atoms): 631 to 930 s each on 16 vCPUs (AMD EPYC, Intel Xeon)."]}